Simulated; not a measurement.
{"formula": "BaIn2Te2S2", "space_group": "Cccm", "property": "dielectric response", "method": {"name": "r²SCAN perturbation theory for the field, and r²SCAN+rVV10 finite displacements for the vibrations, at 0 K", "program": "dft", "known_error": "In our tests against measurements, in r²SCAN, electronic permittivities of main-group and closed-shell compounds were typically 4% too high (65 crystals), and static ones under 20 were 4% off (85, mostly measured at room temperature)."}, "notes": ["The indices and the reflectance, at normal incidence, hold well below the gap and above the vibrations, and the polarisability is by Clausius and Mossotti's relation. A single permittivity is a mean over directions, and the single index and the reflectance follow from the mean electronic permittivity. The principal indices are listed lowest first, and the birefringence is their spread.", "Tensors have x along a and y in the plane of a and b, and a Born tensor is that of the atom at its site's listed position, with a row for each direction of the field.", "The listed frequencies are harmonic, at Γ and transverse, with each degenerate set given once. Stability away from Γ wasn't calculated.", "The values leave out spin–orbit coupling.", "The remaining notes are on the crystal's structure and ground state.", "The gap in r²SCAN+rVV10 is typically 20 to 30% too narrow, by our tests."], "values": {"static_permittivity": 10.7, "electronic_permittivity": 6.09, "ionic_permittivity": 4.64, "refractive_index": 2.47, "principal_refractive_indices": [2.16, 2.527, 2.688], "birefringence": 0.528, "reflectance_below_the_gap": 0.179, "electronic_polarisability_Å3_per_formula_unit": 35.0, "static_permittivity_tensor": [[12.2, 0, 0], [0, 7.54, 0], [0, 0, 12.4]], "electronic_permittivity_tensor": [[7.22, 0, 0], [0, 4.67, 0], [0, 0, 6.39]], "born_charges_e": [{"site": "Ba", "mean": 2.7, "tensor": [[2.02, 0, 0], [0, 3.24, 0], [0, 0, 2.82]]}, {"site": "In", "mean": 2.79, "tensor": [[3.81, 0.17, 0], [0.05, 1.74, 0], [0, 0, 2.81]]}, {"site": "Te", "mean": -1.78, "tensor": [[-1.93, -0.24, 0], [-0.36, -1.29, 0], [0, 0, -2.12]]}, {"site": "S", "mean": -2.36, "tensor": [[-2.89, -0.09, 0], [-0.3, -2.08, 0], [0, 0, -2.1]]}], "infrared_active_frequencies_cm-1": [33, 46, 57, 61, 72, 108, 121, 143, 151, 151, 167, 239, 240, 286, 288], "permittivity_that_each_adds": [0.36, 0.14, 0.06, 0.51, 0.07, 0.04, 0.32, 0.38, 1.14, 0.14, 0.37, 0.64, 0.05, 0.18, 0.23], "other_optical_frequencies_cm-1": [27, 34, 45, 56, 56, 70, 75, 76, 101, 114, 115, 119, 137, 138, 147, 148, 155, 182, 187, 202, 244, 245, 316, 321], "highest_polar_longitudinal_frequency_cm-1": 311}, "structure": {"cell": {"a": 6.949, "b": 11.672, "c": 11.505}, "sites": [["Ba", "4a", 0, 0, 0.25], ["In", "8l", 0.015, 0.2716, 0], ["Te", "8k", 0.25, 0.25, 0.3182], ["S", "8l", 0.2159, 0.0892, 0]], "relaxed_in": "r²SCAN+rVV10", "starting_structure": "a calculated one, made by putting other elements into a structure from the Materials Project or the Crystallography Open Database and relaxing it with the learned potential PET-OMat"}, "ground_state": {"method": "r²SCAN+rVV10", "program": "dft", "energy_above_hull_meV_per_atom": 46, "magnetic_order": "none"}, "notes_on_the_results": {"notes": ["Of the 4.64 that the ions add to the mean permittivity, 1.14 comes from the vibration at 151 cm⁻¹ (kinetic energy 89% S), 0.64 from that at 239 cm⁻¹ (84% S and 16% In) and 0.51 from that at 61 cm⁻¹ (76% Ba and 14% Te). The lowest vibration that adds 0.1 or more is at 33 cm⁻¹ (48% Te, 32% Ba and 15% In), and adds 0.36. The polar vibrations' mean frequency, weighted by what each adds and taken over inverse squares, is 82 cm⁻¹.", "The lowest optical vibration's kinetic energy is 48% Te and 43% Ba, and the highest one's 86% S and 13% In.", "The structure's symmetry forbids piezoelectricity."]}, "run_times": {"this_property": ["r²SCAN+rVV10 finite-difference Γ-point phonons with their ground state (14 atoms, 32 k-points): 91 s on 16 vCPUs (AMD EPYC).", "r²SCAN DFPT permittivity and Born charges with their ground state (14 atoms, 32 k-points, further k-points of its own for the field's response): 57 s on 16 vCPUs (AMD EPYC).", "Together these used 39 vCPU-minutes."]}}